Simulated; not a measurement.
{"formula": "CaLaCo", "space_group": "P-3m1", "property": "a calculation that gave no result", "of": {"calculation": "the Raman spectrum"}, "method": {"name": "the Raman spectrum, for the crystal as relaxed in r²SCAN", "program": "dft"}, "notes": ["The remaining notes are on the crystal's structure and ground state.", "r²SCAN puts the magnetic metals Cr, Fe and Co too low in energy beside many of their compounds, so one that has been made can seem unstable, most of all where that element is among its competing phases.", "r²SCAN can give a metal moments that are too large, or that the real one lacks, and can choose the wrong order."], "caution": "The crystal's structure or ground state is in some doubt; see the notes after the results.", "structure": {"cell": {"a": 4.006, "c": 13.945}, "sites": [["Ca", "2d", "1/3", "2/3", 0.1155], ["La", "2c", 0, 0, 0.3571], ["Co", "2d", "1/3", "2/3", 0.4972]], "relaxed_in": "r²SCAN", "starting_structure": "a guess, made by putting other elements into another crystal's structure, and relaxing or resizing it with learned potentials"}, "ground_state": {"method": "r²SCAN", "program": "dft", "energy_above_hull_meV_per_atom": 20, "magnetic_order": "antiferromagnetic"}, "notes_on_the_results": {"notes": ["The electrons, or their response, did not reach self-consistency.", "The remaining notes are on the crystal's structure and ground state.", "In its magnetic order, a distortion shifts atoms by up to 0.04 Å, which is averaged out in the structure that is given."]}, "run_times": {"this_calculation": ["r²SCAN finite-difference Γ-point phonons with their ground state, with its SCF unconverged, 2 runs (24 atoms, 144 k-points, spin-polarised): 11 to 50 min each on 16 vCPUs (Intel Xeon)."]}}